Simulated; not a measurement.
{"material": "amorphous In₇₈Zn₂₂ oxide", "family": "amorphous oxide semiconductors", "design": {"base": "In", "second": "Zn", "second_percent": 22, "third": null, "third_percent": 0, "fourth": null, "fourth_percent": 0}, "nominal_atomic_percent": {"In": 32.64, "O": 58.16, "Zn": 9.21}, "method": "One cell of this glass, which learned potentials quenched from the melt and DFT then relaxed. One cell's values scatter about the glass's. Springs kept the hot anions from pairing. So fast a quench leaves more disorder than a real glass has, and the composition may really crystallise or unmix. VASP then calculated the cells in r²SCAN+rVV10 at one k-point, without spin. A cell counts as relaxed if no force is over 0.15 eV/Å. A learned potential proposes how the ions follow a strain or a field, and directions in which it slides are pinned. That can leave one cell's modulus a fifth too high. The moduli are Voigt's averages, an upper bound. Neighbours are counted within 1.32 times the cation's usual distance to its three nearest anions, and their means are over the cations. The mean bond length averages each kind of bond's median. The formation energy is from the elements' crystals and molecules, whose runs had their own cutoff and k-meshes, with no correction. The electrons' responses are plain r²SCAN's. The spectrum is of independent electrons on a finer mesh, with the empty bands raised by HSE06's shift. Tauc's line is fitted where α is 30,000 to 200,000 per cm, and no gap is given where it ends well below the cells' lowest transitions. The index is at 633 nm, from ε∞ in a finite field, with that spectrum's dispersion.", "check_against_measurements": {"summary": "Against measurements on dense films and bulk glasses of oxides and oxynitrides, this method's mean error, and its root-mean-square error in a change, were: density 1% low and 5% (45 cases); Young's modulus 18% low and 21% (29 cases); index 1% high and 3% (34 cases); dielectric constant κ 3% low and 37% (76 cases); Tauc gap 13% low and 23% (31 cases, and 1 with no value). Over amorphous materials of all sorts, they were 1% high and 2% for 50 bond lengths, and 1% high and 13% for 53 coordination numbers. No formation energy or thermal conductivity was compared.", "properties": {"density": {"bar": "met", "least_change_taken_as_resolved": "12%"}, "Young's modulus": {"bar": "missed, with an error in a change of 21% (23% among films), against a bar of 11% and 64% for predicting no change", "least_change_taken_as_resolved": "26%"}, "refractive index": {"bar": "missed, with an error in a change of 4.1% among films, against a bar of 3.5% and 19% for predicting no change", "least_change_taken_as_resolved": "7%"}, "dielectric constant κ": {"bar": "missed, with an error in a change of 37% (45% among films), against a bar of 15% and 90% for predicting no change", "least_change_taken_as_resolved": "57%"}, "mean bond length": {"bar": "missed, with an error in a change of 2.7% among films, against a bar of 2% and 22% for predicting no change", "least_change_taken_as_resolved": "4%"}, "mean coordination number": {"bar": "missed, with an error in a change of 13% (15% among films), against a bar of 10% and 69% for predicting no change", "least_change_taken_as_resolved": "17%"}}}, "atoms_in_the_cell": {"In": 32, "O": 57, "Zn": 9}, "density_g_per_cm3": 6.733, "youngs_modulus_gpa": 113.784, "mean_coordination": 5.341, "mean_bond_length_angstrom": 2.135, "formation_energy_ev_per_atom": -1.746, "bulk_modulus_gpa": 117.522, "shear_modulus_gpa": 42.5, "failures": [], "structure_from_the_learned_potential": {"cubic_cell_side_angstrom": 10.87, "positions_angstrom": {"In": [[7.137, 5.095, 0.858], [2.231, 4.268, 3.332], [2.505, 4.852, 9.08], [6.954, 0.142, 4.917], [5.837, 9.845, 8.311], [10.303, 4.482, 0.642], [3.659, 10.619, 10.766], [7.911, 6.851, 6.103], [0.603, 9.597, 0.665], [10.755, 7.474, 8.875], [1.314, 9.857, 6.61], [10.818, 4.961, 6.677], [5.417, 5.882, 8.406], [8.822, 2.135, 9.785], [5.071, 7.764, 0.3], [3.895, 0.991, 5.875], [3.289, 3.894, 6.217], [4.935, 6.006, 3.327], [4.06, 3.317, 0.758], [2.34, 8.883, 3.273], [8.308, 8.954, 10.608], [7.289, 3.127, 6.66], [5.039, 8.414, 5.586], [1.47, 1.741, 8.732], [10.267, 6.609, 3.037], [1.993, 6.595, 0.722], [9.932, 9.614, 4.232], [2.242, 6.913, 5.912], [7.107, 8.505, 2.869], [9.128, 3.892, 4.049], [1.244, 1.254, 3.839], [9.35, 1.017, 1.902]], "O": [[7.221, 3.501, 4.633], [2.401, 2.959, 10.273], [7.776, 1.659, 0.673], [2.521, 0.485, 7.462], [10.629, 9.308, 7.84], [8.307, 10.741, 3.341], [1.428, 8.272, 10.133], [8.409, 8.956, 5.65], [4.883, 2.636, 6.876], [9.41, 6.368, 7.605], [9.575, 5.85, 4.875], [0.804, 5.465, 10.267], [1.231, 6.387, 7.692], [10.296, 2.347, 3.309], [3.592, 7.436, 4.296], [4.673, 4.093, 9.629], [5.742, 3.922, 1.851], [6.14, 6.828, 1.855], [1.556, 5.099, 5.158], [8.107, 0.904, 6.422], [4.593, 1.088, 1.269], [9.298, 7.209, 10.354], [0.451, 10.58, 2.609], [3.531, 9.011, 1.42], [2.437, 2.388, 5.069], [5.207, 0.653, 9.559], [9.553, 3.413, 6.164], [3.722, 5.655, 7.231], [7.072, 5.187, 7.318], [6.548, 6.458, 10.102], [0.668, 5.174, 2.234], [9.129, 8.254, 2.752], [2.93, 10.672, 4.174], [8.835, 5.057, 2.17], [5.342, 1.369, 4.267], [4.205, 4.358, 4.297], [9.633, 10.387, 0.368], [4.425, 9.025, 9.608], [3.036, 8.573, 6.926], [1.605, 3.609, 7.634], [10.395, 2.402, 0.452], [3.382, 5.39, 1.81], [7.786, 9.916, 8.871], [6.435, 7.038, 4.551], [10.316, 1.563, 8.436], [2.393, 2.501, 2.255], [5.368, 10.393, 6.378], [0.959, 7.879, 2.017], [6.582, 9.375, 0.839], [0.899, 8.442, 4.884], [1.696, 0.331, 10.59], [8.571, 4.339, 10.312], [7.224, 2.528, 8.593], [0.081, 0.272, 5.425], [5.654, 9.591, 3.814], [3.544, 6.559, 9.993], [6.021, 7.801, 7.364]], "Zn": [[9.96, 1.561, 6.512], [8.883, 9.977, 7.296], [4.512, 0.152, 2.964], [5.652, 3.117, 3.631], [1.342, 1.98, 0.767], [6.323, 0.545, 0.411], [8.263, 5.784, 9.051], [2.915, 8.054, 8.807], [5.305, 2.443, 8.809]]}}, "structure_relaxed_by_dft": {"cubic_cell_side_angstrom": 10.847, "positions_angstrom": {"In": [[7.118, 5.084, 0.84], [2.212, 4.256, 3.319], [2.514, 4.831, 9.066], [6.943, 0.125, 4.917], [5.841, 9.836, 8.304], [10.267, 4.49, 0.632], [3.645, 10.613, 10.734], [7.891, 6.843, 6.09], [0.586, 9.58, 0.65], [10.73, 7.464, 8.857], [1.322, 9.837, 6.572], [10.795, 4.95, 6.669], [5.41, 5.897, 8.383], [8.799, 2.096, 9.77], [5.057, 7.758, 0.295], [3.895, 0.976, 5.874], [3.282, 3.886, 6.198], [4.929, 5.967, 3.315], [4.057, 3.314, 0.767], [2.332, 8.853, 3.255], [8.285, 8.914, 10.613], [7.272, 3.117, 6.649], [5.016, 8.39, 5.576], [1.46, 1.724, 8.717], [10.256, 6.612, 3.047], [1.983, 6.581, 0.714], [9.901, 9.596, 4.216], [2.229, 6.896, 5.888], [7.082, 8.463, 2.873], [9.105, 3.897, 4.031], [1.251, 1.25, 3.821], [9.333, 1.028, 1.902]], "O": [[7.203, 3.489, 4.619], [2.424, 2.94, 10.245], [7.746, 1.692, 0.701], [2.522, 0.469, 7.458], [10.621, 9.288, 7.811], [8.294, 10.735, 3.337], [1.436, 8.26, 10.106], [8.372, 8.947, 5.63], [4.873, 2.633, 6.874], [9.393, 6.364, 7.59], [9.547, 5.854, 4.872], [0.807, 5.443, 10.231], [1.237, 6.385, 7.676], [10.288, 2.356, 3.305], [3.578, 7.398, 4.269], [4.695, 4.111, 9.633], [5.73, 3.932, 1.863], [6.117, 6.809, 1.841], [1.536, 5.082, 5.141], [8.097, 0.902, 6.417], [4.571, 1.1, 1.272], [9.32, 7.188, 10.378], [0.449, 10.557, 2.595], [3.528, 9.014, 1.425], [2.422, 2.363, 5.084], [5.204, 0.657, 9.55], [9.526, 3.414, 6.151], [3.717, 5.648, 7.204], [7.051, 5.173, 7.286], [6.562, 6.476, 10.07], [0.662, 5.17, 2.223], [9.103, 8.243, 2.718], [2.914, 10.624, 4.195], [8.806, 5.06, 2.164], [5.329, 1.342, 4.262], [4.184, 4.329, 4.284], [9.593, 10.388, 0.357], [4.409, 9.013, 9.581], [3.045, 8.558, 6.881], [1.59, 3.595, 7.625], [10.369, 2.408, 0.442], [3.368, 5.365, 1.795], [7.788, 9.883, 8.871], [6.415, 7.004, 4.54], [10.289, 1.543, 8.412], [2.385, 2.481, 2.263], [5.366, 10.368, 6.375], [0.946, 7.866, 2.003], [6.553, 9.361, 0.846], [0.876, 8.402, 4.858], [1.68, 0.333, 10.56], [8.544, 4.318, 10.274], [7.211, 2.504, 8.577], [0.085, 0.267, 5.401], [5.632, 9.555, 3.809], [3.549, 6.548, 9.974], [6.017, 7.785, 7.349]], "Zn": [[9.953, 1.567, 6.481], [8.881, 9.993, 7.29], [4.496, 0.129, 2.948], [5.642, 3.08, 3.616], [1.335, 1.985, 0.766], [6.313, 0.548, 0.435], [8.241, 5.752, 9.012], [2.909, 8.039, 8.768], [5.296, 2.45, 8.814]]}}, "run_times": ["melt and quench on the learned potential PET-MAD-S 1.6, 5 runs (98 atoms): 2,101 to 2,844 s each on 16 vCPUs (AMD EPYC, Intel Xeon).", "r²SCAN+rVV10 relaxation in VASP, 6 runs (98 atoms): 749 to 4,565 s each on 16 vCPUs (AMD EPYC, Intel Xeon).", "r²SCAN response to a field in VASP, 4 runs (98 atoms): 1,978 to 2,433 s each on 16 vCPUs (AMD EPYC, Intel Xeon).", "r²SCAN+rVV10 force constants in VASP, 4 runs (98 atoms): 1,436 to 2,086 s each on 16 vCPUs (AMD EPYC, Intel Xeon).", "r²SCAN+rVV10 elastic constants in VASP, 6 runs (98 atoms): 2,333 to 5,089 s each on 16 vCPUs (AMD EPYC, Intel Xeon).", "HSE06 levels in VASP, 4 runs (98 atoms): 186 to 278 s each on 16 vCPUs (Intel Xeon).", "r²SCAN optical spectrum in VASP, 4 runs (98 atoms): 1,033 to 2,398 s each on 16 vCPUs (AMD EPYC, Intel Xeon).", "melt and quench on the learned potential PET-MAD-S 1.6 (98 atoms): 6,493 s on 4 vCPUs (AMD EPYC)."]}